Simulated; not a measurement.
{"formula": "ZnIn2S4", "space_group": "P-3m1", "property": "effective masses", "method": {"name": "r²SCAN+rVV10 without spin–orbit coupling or phonons, as the bare bands' conductivity masses, averaged over each edge's carriers at 300 K", "program": "The DFT code and BoltzTraP2 26.3.1"}, "notes": ["A carrier's mass is the harmonic mean over directions.", "The distance to the next band is the least at one k-point, among the states within 0.1 eV of the edge.", "Coordinates of k are in the reciprocal axes of the conventional cell."], "caution": "Some of these results are doubtful; see the notes after them.", "values": {"electron_mass_mₑ": 0.27, "electron_masses_by_direction_mₑ": {"in the ab plane": 0.24, "along c": 0.34}, "electron_density_of_states_mass_mₑ": 0.24, "effective_density_of_conduction_states_at_300_K_per_cm3": 2.9e+18, "conduction_bottom_at": "Γ", "distance_to_the_next_conduction_band_eV": 0.56, "hole_mass_mₑ": 2.9, "hole_masses_by_direction_mₑ": {"in the ab plane": 2.0, "along c": 37}, "hole_density_of_states_mass_mₑ": 7.2, "effective_density_of_valence_states_at_300_K_per_cm3": 4.9e+20, "valence_top_at": "near k = (0.09, 0.09, 0)", "distance_to_the_next_valence_band_eV": 0.0}, "structure": {"cell": {"a": 3.883, "c": 24.776}, "sites": [["Zn", "2d", "1/3", "2/3", 0.0421], ["In", "2c", 0, 0, 0.2316], ["In", "2d", "1/3", "2/3", 0.6068], ["S", "2d", "1/3", "2/3", 0.1835], ["S", "2d", "1/3", "2/3", 0.4388], ["S", "2d", "1/3", "2/3", 0.703], ["S", "2d", "1/3", "2/3", 0.9384]], "relaxed_in": "r²SCAN+rVV10", "starting_structure": "a calculated one from the Materials Project"}, "ground_state": {"method": "r²SCAN+rVV10", "program": "dft", "energy_above_hull_meV_per_atom": 83, "magnetic_order": "none"}, "notes_on_the_results": {"notes": ["The valence band comes within 0.02 eV of its top at Γ too.", "HSE06 puts a band edge in another valley, so the masses may differ from these.", "The gap of these bands, 0.52 eV, is well under HSE06's with spin–orbit coupling, 1.02, so a light band's mass is probably too light.", "The remaining notes are on the crystal's structure and ground state.", "The crystal's relaxation moved far from the starting structure.", "The crystal lies 83 meV per atom above another structure of this formula, one from the Materials Project in space group Fd-3m.", "At its size, the gap in r²SCAN+rVV10 is typically 20 to 40% too narrow, by our tests, and can be under half the real one."], "on_the_method": {"known_error": "These bands' gap is far from HSE06's, which our tests don't cover, and a light band's mass can then be off by a factor of two or more."}}, "run_times": {"this_property": ["r²SCAN+rVV10 single point with band energies, 6 runs (14 atoms, 144 k-points): from 7 s (bands at 27 k-points) to 41 s (bands at 320 k-points) on 16 vCPUs (AMD EPYC), summing to 1.8 min.", "r²SCAN+rVV10 single point with band energies (14 atoms, 144 k-points, bands at 1 k-point): 12 s on 4 vCPUs (AMD EPYC).", "BoltzTraP2, band interpolation and Boltzmann transport (14 atoms, 4 bands, 341 irreducible k-points): 11 s on 4 vCPUs (Intel Xeon).", "Together these used 30 vCPU-minutes."]}}